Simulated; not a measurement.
{"formula": "Ir2TaIn", "space_group": "P4/mmm", "property": "optical response and colour of a metal", "method": {"name": "r²SCAN", "program": "dft", "known_error": "In our tests on 21 metals, its reflectance near 633 nm missed the measured one by 4 percentage points in the median, but by 19 to 28 in copper, TiN and AuAl₂, and in an earlier test by 38 in VN."}, "notes": ["The spectrum is that of independent particles, without local fields or spin–orbit coupling. The free electrons' damping isn't calculated, but taken as 0.1 eV. The transitions between bands are smeared by 0.1 eV, and their lifetimes, which would smooth peaks and dips, are left out.", "A reflectance is a flat surface's at normal incidence, and the colour is that of its mirror reflection in daylight. They and ε are means over polarisations. The film is free-standing and has that mean ε, and the sunlight is AM1.5G. The sphere is far smaller than the wavelength, and a value for a range is a mean over photon energy.", "The lowest plasmon is taken as the first energy at which ε₁ rises through zero with an ε₂ under 2, or under 5 if that zero is sharp. The strongest peak of energy loss can lie far higher. Over 8 eV ε₁ often grazes zero, so the plasmon can be many eV wide, and another zero could have counted. Its energy hasn't been tested against measurement."], "structure": {"cell": {"a": 2.952, "c": 7.507}, "sites": [["Ir", "2g", 0, 0, 0.2385], ["Ta", "1c", 0.5, 0.5, 0], ["In", "1d", 0.5, 0.5, 0.5]], "relaxed_in": "r²SCAN", "starting_structure": "a calculated one from the Alexandria database"}, "values": {"unscreened_plasma_energy_of_free_electrons_eV": 6.19, "least_unscreened_plasma_energy_over_polarisations_eV": 5.87, "polarisation_of_plasmon_and_onset": "along c", "lowest_plasmon_eV": 12.45, "interband_onset_eV": null, "reflectance_percent": {"450 nm": 50, "550 nm": 60, "633 nm": 59, "650 nm": 59}, "permittivity_at_633_nm": {"ε1": 4.7, "ε2": 29}, "interband_ε2": {"0.5 eV": 30, "0.75 eV": 19, "1 eV": 16, "1.25 eV": 18, "1.5 eV": 20, "2 eV": 29, "3 eV": 15, "5 eV": 14}, "colour_CIELAB": {"L*": 81, "a*": -2, "b*": 8, "C*": 8}, "sunlight_absorbed_by_an_opaque_piece_percent": 41, "daylight_through_a_10_nm_film_percent": 18, "width_of_hyperbolic_range_eV": 0.0, "absorption_of_a_small_sphere_in_water_um2_per_um3": {"400 to 700 nm": 13, "700 to 1350 nm": 5.5}, "mean_interband_ε2_from_800_to_2500_nm": 20}, "ground_state": {"method": "r²SCAN", "program": "dft", "energy_above_hull_meV_per_atom": 79, "magnetic_order": "none"}, "notes_on_the_results": {"notes": ["The free electrons' plasma energy is 6.19 eV (5.9 across c and 6.8 along c). The plasmon is given for light polarised along c, where the crystal conducts best. That polarisation's ε₁ first rises through zero at 3.02 eV, but with an ε₂ of 9.3 that is too damped to count as a plasmon. The lowest zero that is sharp, or has little loss, is the plasmon at 12.45 eV.", "Up to 8 eV, the mean ε₂ of the transitions between bands has a local peak of 29 at 2.0 eV. For light polarised along c, the ε₂ of the transitions between bands is already over 1 at 0.3 eV, the lowest energy that is looked at, so no onset is given. A clear window, in which it stays under 1 just above the plasmon, is looked for only where the plasmon lies under 5 eV.", "At 633 nm, by axis, ε is 12 + 30i across c and −11 + 28i along c. Depending on the polarisation, it reflects 56% across c and 67% along c, a contrast of 11 points.", "Between 0.5 and 5 eV, a small sphere of it in water absorbs with its most prominent peak at 1.09 eV, where its cross-section for each volume is 8.0 μm² per μm³ and ε is −3.1 + 11i for the polarisation that absorbs most. By 5 eV that cross-section has risen further, to 36. The sphere's plasmon needs ε₁ near −3.5 and a small ε₂.", "From 1.15 eV to 3.01 eV, ε₁ is negative for one polarisation and positive for another, and that is the widest of several such stretches. But to count as hyperbolic it has to be larger in size than ε₂ in both, and no such range is 0.05 eV wide. Within that stretch it comes nearest at 1.97 eV, where ε is 12 + 30i across c and −11 + 28i along c."]}, "run_times": {"this_property": ["r²SCAN single point with independent-particle optics (4 atoms, 968 k-points, 484-point k-mesh for the optics, 68 bands, k·p interpolation between the k-points): 49 s on 4 vCPUs (Intel Xeon)."]}}